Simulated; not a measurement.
{"formula": "CaCuSF", "space_group": "P4/nmm", "property": "point defect", "of": {"defect": "Mn on Cu's site"}, "method": {"name": "HSE06 supercell at one k-point, with the atoms held where r²SCAN left them after a search in PBEsol, and corrected for its size", "program": "VASP 6.6.1, with our DFT code for the band gap and the permittivities, and pydefect 0.10.1 for the correction", "known_error": "Twelve levels of V to Ni in five semiconductors, none an oxide or halide, lay 0.2 eV too near the valence band on average and up to 0.75."}, "notes": ["Charges from +4 to −2 were calculated, in a supercell of 64 atoms whose images lie 10.7 Å apart. There, at one mean-value k-point, away from Γ, VASP relaxed 42 defect structures with PBEsol, and then, with r²SCAN, the best at each charge that the defect held. A relaxation stops, often at its first step in the second functional, once it is predicted to gain under 4 meV more in the first or 8 meV in the second, and that gain is counted. One that runs out of steps may have up to 50 meV left. The size correction (after Kumagai and Oba) uses a static permittivity of 12.2 to 14.8 by axis.", "VASP then ran HSE06 on five of the defect's structures and on the perfect cell, with the atoms held. Those are the states that were stable in r²SCAN or might become so, with any other spin that lay lowest in PBEsol but that neither of the two could hold, and the hybrid hasn't tested any other charge. The valence-band top is the perfect cell's highest level, moved by r²SCAN's step from its k-point to the true top, and the gap of 2.9 eV is HSE06's by our DFT code.", "Where Mn has a partly filled d or f shell, its levels are less sure, since its structures and spins come from semilocal functionals, and a hybrid too can misplace such a shell.", "Only the nearest neighbours are listed, so longer bonds may be left out.", "The remaining notes are on the crystal's structure and ground state.", "r²SCAN puts Cu's and Ag's filled d levels too high, so such a compound's gap is typically 0.6 to 1.1 eV too narrow, and can close."], "caution": "Some of these results are doubtful; see the notes after them.", "values": {"host_band_gap_eV": 2.9, "stable_charges": [1, 0], "transition_levels": [{"charges": "+1/0", "above_valence_band_eV": 2.35, "below_conduction_band_eV": 0.54}]}, "structure": {"origin_choice": 2, "cell": {"a": 3.784, "c": 8.382}, "sites": [["Ca", "2c", 0.25, 0.25, 0.3402], ["Cu", "2a", 0.75, 0.25, 0], ["S", "2c", 0.25, 0.25, 0.8247], ["F", "2b", 0.75, 0.25, 0.5]], "relaxed_in": "r²SCAN", "starting_structure": "a calculated one, made by putting other elements into a structure from the Materials Project or the Crystallography Open Database and relaxing it with the learned potential PET-OMat"}, "ground_state": {"method": "r²SCAN", "program": "our DFT code", "energy_above_hull_meV_per_atom": 3, "magnetic_order": "none"}, "notes_on_the_results": {"notes": ["As the Fermi level rises through the gap, the defect's charge goes from +1 to 0. (+1/0) lies 2.35 eV above the valence-band top and 0.54 eV below the conduction-band bottom. No negative state was found to be stable in the gap (though the crossing (0/−1) lies only 0.15 eV inside the conduction band).", "Counting from the valence-band top, the study from r²SCAN's energies, in the same gap, has (+1/0) at 2.29 eV; (0/−1) at 2.73 eV.", "At a charge of +1, with five unpaired electrons and 93% of the atoms' spin on one Mn, it has 4 S at 2.40 Å and 4 Cu at 2.74 Å, where Cu had 4 S at 2.40 Å and 4 Cu at 2.68 Å. At a charge of 0, with four unpaired electrons and 96% of the atoms' spin on one Mn, it has 4 S at 2.26 to 2.54 Å and 4 Cu at 2.58 to 2.86 Å, where Cu had 4 S at 2.40 Å and 4 Cu at 2.68 Å, and lies 0.3 Å off the site.", "In HSE06 some of the charge is in a band at a charge of +4, so that state is left out.", "HSE06 often makes so wide a gap too narrow, by a few tenths of an eV or, in the widest, by over 2 eV, so levels may lie further from one edge or both than is given, and one just inside the true gap may be missed."]}, "run_times": {"this_property": ["Our DFT code, r²SCAN single point (8 atoms, 72 k-points): 7 s on 4 vCPUs (AMD EPYC).", "Our DFT code, HSE06 single point (8 atoms, 72 k-points): 14 s on 16 vCPUs (AMD EPYC).", "Our DFT code, r²SCAN single point with band energies (8 atoms, 144 k-points, bands at 4 k-points): 9 s on 4 vCPUs (AMD EPYC).", "Our DFT code, r²SCAN DFPT Γ-point phonons, permittivity and Born charges with their ground state (8 atoms, 128 k-points, further k-points of its own for the field's response): 27 s on 16 vCPUs (AMD EPYC).", "pydefect, finite-size charge corrections, 47 runs: 1 to 3 s each on 4 vCPUs (AMD EPYC), summing to 95 s.", "Its runs, timed or not, include those on the perfect crystal, and the semilocal search for the defect's structures."]}}